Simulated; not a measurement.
{"formula": "In2GaF5", "space_group": "C2/c", "property": "electric field gradients and quadrupole couplings", "method": {"name": "r²SCAN+rVV10", "program": "dft", "known_error": "In our tests on 74 crystals, 83 quadrupole couplings of various elements lay typically 10% from the measured ones, and within 25% four times in five, though small ones can be far off."}, "notes": ["The gradients are for atoms at rest. Vzz is the tensor's principal value of largest size. A coupling is the size of eQVzz/h, for the isotope's tabulated quadrupole moment Q (Stone, IAEA, INDC(NDS)-0833, 2021). A site's number counts its element's sites in the structure's order.", "Spin–orbit coupling is left out, which can move the gradients at and beside In. In our tests it moved some heavy elements' by next to nothing, and Bi's in Bi₂Se₃ by over half.", "The remaining notes are on the crystal's structure and ground state.", "The gap of a halide in r²SCAN+rVV10 is typically 25 to 35% too narrow, by our tests."], "caution": "The crystal's structure or ground state is in some doubt; see the notes after the results.", "values": {"sites": {"In": {"Vzz_1e21_V_per_m2": -8.99, "asymmetry": 0.56, "isotope": "115In", "quadrupole_coupling_size_MHz": 168, "highest_NQR_line_MHz": 27.2}, "Ga": {"Vzz_1e21_V_per_m2": 6.83, "asymmetry": 0.43, "Vzz_axis": "towards a neighbouring F", "isotope": "69Ga", "quadrupole_coupling_size_MHz": 28.2, "highest_NQR_line_MHz": 14.5}, "F1": {"Vzz_1e21_V_per_m2": 9.26, "asymmetry": 0.27}, "F2": {"Vzz_1e21_V_per_m2": 10.1, "asymmetry": 0.42}, "F3": {"Vzz_1e21_V_per_m2": 10.1, "asymmetry": 0.09}}}, "structure": {"cell": {"a": 17.785, "b": 4.967, "c": 7.229, "beta": 123.61}, "sites": [["In", "8f", 0.1591, 0.5361, 0.5122], ["Ga", "4a", 0, 0, 0], ["F", "4e", 0, 0.8447, 0.25], ["F", "8f", 0.062, 0.3107, 0.1622], ["F", "8f", 0.111, 0.1574, 0.6039]], "relaxed_in": "r²SCAN+rVV10", "starting_structure": "a calculated one from the Alexandria database"}, "ground_state": {"method": "r²SCAN+rVV10", "program": "dft", "energy_above_hull_meV_per_atom": 35, "magnetic_order": "none"}, "notes_on_the_results": {"notes": ["By Löwdin's projections, Ga's p orbital along the axis of Vzz holds 0.37 electrons, and the two across it 0.38 each on average. These counts move charge from anions to cations, so they compare only between sites with like neighbours, and to about 0.03 electron. In our tests an imbalance of under 0.2 electron followed the gradient poorly.", "The remaining notes are on the crystal's structure and ground state.", "The crystal's relaxation moved far from the starting structure."]}, "run_times": {"this_property": ["r²SCAN+rVV10 single point with electric field gradients (16 atoms, 160 k-points): 13 s on 16 vCPUs (AMD EPYC).", "r²SCAN+rVV10 single point (16 atoms, 160 k-points): 16 s on 16 vCPUs (AMD EPYC).", "Together these used 7.7 vCPU-minutes."]}}